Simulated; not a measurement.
{"formula": "LaCuMgSe3", "space_group": "P2_1/m", "property": "Seebeck coefficient against doping and temperature", "of": {"carriers": "electrons"}, "method": {"name": "Boltzmann equation at a constant relaxation time, on r²SCAN's bands with spin–orbit coupling", "program": "The DFT code and BoltzTraP2 26.3.1", "known_error": "In our tests on 18 doped crystals with gaps under 1 eV in r²SCAN, it missed 76 measured coefficients by 24 μV/K in the median, and nine in ten by under 100. Our checks add no k-points between the lines that a note describes, so a value can occasionally be off by several times what they show, above all where many bands cross near an edge, as in a supercell."}, "notes": ["Each mass is that of one parabolic band with as many electrons and the same conductivity or Seebeck coefficient. Those are of the electrons alone, and count the undoped crystal's own among them.", "The values without an axis are for grains of all orientations side by side. In so low a symmetry the axes are the conductivity's principal ones, which are found anew at each doping and temperature.", "While one sign of carrier conducts, the coefficient depends on how the relaxation time changes with energy, and not on its length. The second set of values has scattering in proportion to the density of states, which in doped crystals missed measurements by more, nearly always falling short, and sometimes had the wrong sign.", "The highest power factor is sought among the dopings of 10¹⁷ to 10²¹ per cm³ that give the coefficient the carriers' own sign, and leave the Fermi level within 0.5 eV of the gap.", "Doping only moves the Fermi level in the static crystal's bands, which is crude at 10²¹ per cm³. Phonon drag and polarons are left out, and whether the crystal can be so doped or so heated isn't calculated.", "The remaining notes are on the crystal's structure and ground state.", "r²SCAN puts Cu's and Ag's filled d levels too high, so such a compound's gap is typically 0.6 to 1.1 eV too narrow, and can close."], "caution": "Some of these results are doubtful; see the notes after them.", "values": {"net_doping_per_cm3": [1e+18, 1e+19, 1e+20, 1e+21], "seebeck_coefficient_microvolt_per_K": {"300 K": [-424, -232, -79, -28], "600 K": [-515, -319, -141, -50], "900 K": [-528, -374, -188, -69]}, "seebeck_coefficient_with_scattering_by_density_of_states_microvolt_per_K": {"300 K": [-377, -188, -48, 12], "600 K": [-463, -268, -94, 10], "900 K": [-499, -315, -130, 1]}, "seebeck_coefficient_by_axis_microvolt_per_K": {"best conducting": {"300 K": [-423, -231, -79, -25], "600 K": [-514, -318, -140, -42], "900 K": [-557, -372, -186, -56]}, "second": {"300 K": [-424, -232, -81, -36], "600 K": [-519, -323, -147, -63], "900 K": [-488, -383, -200, -88]}, "third": {"300 K": [-425, -233, -79, -4], "600 K": [-511, -314, -131, -12], "900 K": [-542, -357, -165, -27]}}, "conductivity_over_relaxation_time_1e18_per_ohm_m_s": {"300 K": [0.053, 0.52, 4.9, 31], "600 K": [0.05, 0.49, 4.6, 31], "900 K": [0.05, 0.45, 4.3, 29]}, "conductivity_over_relaxation_time_by_axis_1e18_per_ohm_m_s": {"best conducting": {"300 K": [0.08, 0.8, 7.4, 45], "600 K": [0.075, 0.74, 7.0, 44], "900 K": [0.074, 0.68, 6.4, 41]}, "second": {"300 K": [0.056, 0.56, 5.2, 42], "600 K": [0.053, 0.53, 5.1, 42], "900 K": [0.057, 0.5, 4.9, 40]}, "third": {"300 K": [0.022, 0.22, 2.1, 6.5], "600 K": [0.021, 0.21, 1.9, 6.5], "900 K": [0.02, 0.18, 1.7, 6.4]}}, "undoped_seebeck_coefficient_microvolt_per_K": {"600 K": -377, "900 K": -286}, "undoped_seebeck_coefficient_with_scattering_by_density_of_states_microvolt_per_K": {"600 K": -786, "900 K": -532}, "undoped_seebeck_coefficient_by_axis_microvolt_per_K": {"best conducting": {"600 K": 63, "900 K": 9}, "second": {"600 K": -822, "900 K": -597}, "third": {"600 K": -882, "900 K": -576}}, "undoped_conductivity_over_relaxation_time_1e18_per_ohm_m_s": {"600 K": 0.00044, "900 K": 0.018}, "undoped_conductivity_over_relaxation_time_by_axis_1e18_per_ohm_m_s": {"best conducting": {"600 K": 0.00067, "900 K": 0.027}, "second": {"600 K": 0.00051, "900 K": 0.021}, "third": {"600 K": 0.00014, "900 K": 0.0055}}, "undoped_carriers_of_each_sign_per_cm3": {"600 K": 6300000000000000.0, "900 K": 2.9e+17}, "fermi_level_above_the_conduction_band_bottom_eV": {"300 K": [-0.06, 0.0, 0.12, 0.47], "600 K": [-0.18, -0.06, 0.1, 0.45], "900 K": [-0.32, -0.14, 0.07, 0.43]}, "conductivity_mass_in_electron_masses": {"300 K": [0.53, 0.54, 0.58, 0.9], "600 K": [0.57, 0.57, 0.61, 0.92], "900 K": [0.62, 0.62, 0.65, 0.97]}, "seebeck_mass_in_electron_masses": {"300 K": [0.58, 0.58, 0.59, 0.94], "600 K": [0.59, 0.59, 0.6, 0.83], "900 K": [0.61, 0.61, 0.62, 0.78]}, "highest_power_factor_over_relaxation_time_1e10_W_per_m_K2_s": {"300 K": 3.5, "600 K": 9.2, "900 K": 16}, "doping_at_that_power_factor_per_cm3": {"300 K": 4e+19, "600 K": 1e+20, "900 K": 2e+20}, "seebeck_coefficient_at_that_power_factor_microvolt_per_K": {"300 K": -136, "600 K": -138, "900 K": -139}, "gap_of_these_bands_eV": 0.99}, "structure": {"cell": {"a": 8.068, "b": 4.011, "c": 8.76, "beta": 103.18}, "sites": [["La", "2e", 0.1872, 0.25, 0.2431], ["Cu", "2e", 0.0754, 0.25, 0.577], ["Mg", "2e", 0.6607, 0.25, 0.1537], ["Se", "2e", 0.1022, 0.25, 0.8629], ["Se", "2e", 0.5688, 0.25, 0.8414], ["Se", "2e", 0.7611, 0.25, 0.478]], "relaxed_in": "r²SCAN", "starting_structure": "a calculated one from the Alexandria database"}, "ground_state": {"method": "r²SCAN", "program": "dft", "energy_above_hull_meV_per_atom": 12, "magnetic_order": "none"}, "notes_on_the_results": {"notes": ["The undoped crystal's own electrons and holes change the coefficient by 10 μV/K or more up to 10¹⁸ per cm³ at 900 K, and the second set's often at heavier doping and lower temperature too. Those values hang on the gap, and on giving electrons and holes the same relaxation time. r²SCAN usually makes a gap too narrow. HSE06 gives these bands a gap of 1.49 eV.", "The bands have a gap of 0.99 eV, against a gap of 1.00 eV without spin–orbit coupling. r²SCAN puts empty f bands too low and filled ones too high, so these results would be unreliable if the narrow f bands of La lay near a band edge, which this calculation doesn't tell.", "Within 0.3 eV of their bottom, the conduction bands have minima at the zone-boundary point k = (0, 0, 0.5) (one valley). Here k is in the reciprocal axes of the conventional cell. Valleys with a barrier of under 15 meV between them count as one. Where two bands cross, the interpolation can make the crossing look like a valley.", "The sums count the calculated bands' states within 1.2 eV of the band edges, with BoltzTraP2's limit on the Fermi function's argument (fd._FD_XMAX) set to 60. For the second set, our script finds the mean squared velocity at each energy in bins of 0.005 meV, on up to eight randomly shifted k-meshes.", "BoltzTraP2 interpolated the bands from 392 k-points that symmetry leaves distinct, and misses further points near the edges by about 1 meV. The crystal's lattice planes lie up to 8.5 Å apart, so each k-point near a band edge was put on a line of 12 across the zone, at right angles to those planes. As a check, the sums were repeated with lines of half as many, and with a Fourier series that is smoother from one line to the next, each time with other random shifts. That changes the given tables of Seebeck coefficients and conductivities by 1% or less, with a coefficient's size taken as at least 86 μV/K and at most 500.", "The undoped values hang on the gap, and the coefficient above all on the assumption that electrons and holes have the same relaxation time. At 600 K they hold only for a perfect crystal, since a real one's defects can outnumber so few carriers. At 300 K so few carriers cross the gap that they aren't given."]}, "run_times": {"this_property": ["r²SCAN+SOC single point with band energies, 3 runs (12 atoms, 36 k-points): from 17 s (bands at 48 k-points) to 35 s (bands at 60 k-points) on 16 vCPUs, summing to 85 s.", "r²SCAN+SOC single point with band energies (12 atoms, 36 k-points, bands at 222 k-points): 96 s on 16 vCPUs (Intel Xeon).", "BoltzTraP2, band interpolation and Boltzmann transport, 3 runs (12 atoms, 9 bands): from 14 s (249 irreducible k-points) to 18 s (392 irreducible k-points) on 4 vCPUs (AMD EPYC), summing to 47 s.", "BoltzTraP2, band interpolation and search for valleys (12 atoms, 9 bands, 176 irreducible k-points): 3 s on 4 vCPUs (AMD EPYC).", "Together these used 52 vCPU-minutes."]}}